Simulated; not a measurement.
{"formula": "Ba3YU2O9", "space_group": "Cm", "property": "magnetic ground state among collinear orders", "method": {"name": "r²SCAN+U (U = 1 eV on uranium)", "program": "dft", "known_error": "On oxides and halides of Ce and uranium we have tested it on only two measured magnets, which are too few to give its error."}, "notes": ["The moments are spins alone, and a site's is that within a sphere whose radius is about 0.4 of its atom's shortest bond.", "A label such as U1 counts that element's sites, in the structure's order.", "The values with spin–orbit coupling rest on a further run, with no atom moved and the spins started along c. All the others leave it out. A small change in an actinide's spin doesn't show that the coupling matters little.", "The moments on uranium are the spins alone, without the orbital moment, which opposes the spin and is usually as large or larger. The real moments on uranium, and their order, may be quite different, or they may vanish.", "In our tests on UO₂, CeO₂ and CeF₃, the gap in r²SCAN+U was about 1 to 3 eV too narrow (against the measured gaps in Chen and Kaltsoyannis, J. Phys. Chem. C 126, 11426, 2022; Lukens et al., Chemical Science, 2023; and Itoh et al., Journal of Luminescence, 2009).", "With spin–orbit coupling a gap in r²SCAN+U is usually too narrow, so it needn't be nearer the real one than the gap without.", "With a U, an order of the f orbitals can distort a crystal far more than it really does."], "caution": "Some of these results are doubtful; see the notes after them.", "structure": {"cell": {"a": 10.785, "b": 6.196, "c": 7.629, "beta": 90.73}, "sites": [["Ba", "2a", 0, 0, 0], ["Ba", "2a", 0.3265, 0, 0.3496], ["Ba", "2a", 0.6549, 0, 0.6667], ["Y", "2a", 0.0031, 0, 0.5055], ["U", "2a", 0.3313, 0, 0.8377], ["U", "2a", 0.6631, 0, 0.1733], ["O", "2a", 0.1877, 0, 0.6442], ["O", "2a", 0.476, 0, 0.0537], ["O", "2a", 0.8456, 0, 0.3039], ["O", "4b", 0.1018, 0.2575, 0.346], ["O", "4b", 0.2172, 0.2557, 0.9875], ["O", "4b", 0.4381, 0.2473, 0.6898]], "relaxed_in": "r²SCAN+U (U = 1 eV on uranium)", "starting_structure": "a calculated one from the Alexandria database"}, "values": {"magnetic_order": "antiferromagnetic", "kind_of_order_is_decided_in_this_method": true, "net_moment_μB_per_formula_unit": 0.0, "site_moments_μB": {"U1": [1.57, -1.57], "U2": [0.89, -0.89], "O5": [0.04, -0.04], "O1": [0.03, -0.03]}, "with_spin_orbit": {"sizes_of_spin_moments_μB": {"U": {"from": 0.83, "to": 1.47}}}, "without_it_on_the_same_k_points": {"sizes_of_spin_moments_μB": {"U": {"from": 0.89, "to": 1.57}}}, "list_of_orders": [{"order": "the ground state's order (spins opposed in all of the U1–U2 pairs at 4.37 Å, none at 4.42 Å, none at 6.19 Å and all at 6.24 Å)", "energy_meV_per_magnetic_atom": -0.7}, {"order": "spins opposed in all of the U1–U2 pairs at 4.37 Å, none at 4.42 Å, all at 6.19 Å and none at 6.24 Å", "energy_meV_per_magnetic_atom": -0.6}, {"order": "spins opposed in all of the U1–U2 pairs at 4.37 Å, half at 4.42 Å, half at 6.19 Å and none at 6.24 Å", "energy_meV_per_magnetic_atom": -0.4}, {"order": "spins opposed in all of the U1–U2 pairs at 4.37 Å, half at 4.42 Å, half at 6.19 Å and all at 6.24 Å", "energy_meV_per_magnetic_atom": -0.2}, {"order": "parallel spins", "energy_meV_per_magnetic_atom": 0}, {"order": "spins opposed in all of the U1–U2 pairs at 4.37 Å, all at 4.42 Å, all at 6.19 Å and all at 6.24 Å", "energy_meV_per_magnetic_atom": 0.1}]}, "ground_state": {"method": "r²SCAN+U", "program": "dft", "energy_above_hull_meV_per_atom": 29}, "notes_on_the_results": {"notes": ["By their coarse meshes of k-points, the list's energies can be several meV off.", "The lowest orders that were compared lie within 1 meV per magnetic atom of each other, so in this method the crystal would order only below about 10 K, if at all, unless other pairs of spins couple more strongly.", "The crystal's relaxation began in space group P-3m1 with 15 atoms in the primitive cell, and didn't keep that symmetry.", "Spins are opposed in all of the U1–U2 pairs at 4.37 Å and in none at 4.42 Å. The spins form (100) layers 1.8 to 3.6 Å apart, two up and two down. The pairs that O bridges at over 140° are U–O–U at 4.37 Å (158°), all opposed; and U–O–U at 4.42 Å (162°), all parallel.", "This is the lowest state found from 13 collinear starts. The list's distances and energies, per U, are from rougher runs with fewer k-points, on the structure relaxed from parallel spins. With the full k-points, and relaxed only where that promised a gain, this state lies 0.7 meV per U below parallel spins. Relaxing this order promised next to no gain, so its structure is the one to which the parallel start relaxed. The list leaves out further states, from 0.0 up.", "The electrons with a U may settle in several states, and this is the lowest that a search found in this cell. The orbitals with a U have less symmetry than the starting structure, and the atoms were free to follow."]}}